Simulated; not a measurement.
{"formula": "InAlSb2", "space_group": "P-4m2", "property": "band gap under pressure", "method": {"name": "r²SCAN+rVV10, from cells of slightly less and more volume with the shape and atoms relaxed, at 0 K", "program": "dft", "known_error": "In our tests of r²SCAN on nine mostly stiff crystals without moments, the gap's dE/d ln V was on average 1.0 eV from the measured one and its dE/dP 7 meV per GPa, though a soft crystal's error per GPa can be many times that."}, "notes": ["The slopes leave out spin–orbit coupling, which can change them.", "The remaining notes are on the crystal's structure and ground state.", "Without spin–orbit coupling, a narrow gap in r²SCAN+rVV10 of a compound of Sb, Te, Hg or Tl can be too wide as well as too narrow.", "With spin–orbit coupling a gap in r²SCAN+rVV10 is usually too narrow, so it needn't be nearer the real one than the gap without."], "values": {"gap_slope_with_pressure_meV_per_GPa": null, "gap_slope_with_log_volume_eV": null, "least_direct_gap_slope_with_log_volume_eV": -7.05, "hydrostatic_bulk_modulus_GPa": 51.6}, "structure": {"cell": {"a": 4.476, "c": 6.34}, "sites": [["In", "1a", 0, 0, 0], ["Al", "1c", 0.5, 0.5, 0.5], ["Sb", "2g", 0, 0.5, 0.2669]], "relaxed_in": "r²SCAN+rVV10", "starting_structure": "a calculated one from the Materials Project"}, "ground_state": {"method": "r²SCAN+rVV10", "program": "dft", "energy_above_hull_meV_per_atom": 8, "band_gap_eV": 1.0, "band_gap_with_spin_orbit_eV": 0.78, "magnetic_order": "none"}, "notes_on_the_results": {"notes": ["With 2% less and more volume (steps of 0.02 in ln V), and the shape and atoms relaxed, the pressure changes by +1.08 and −0.99 GPa, which is a bulk modulus of 51.6 GPa. Each 1% of volume changes a by 0.33% and c by 0.33%.", "The r²SCAN+rVV10 gap changes by +50 meV when squeezed and by −122 meV when stretched. Those make no single slope, as the bottom of the conduction bands moves to another k-point when stretched. The squeezed side alone gives a dE/d ln V of −2.49 eV and the stretched side −6.10, and neither counts as a result.", "The least direct gap changes by +142 meV when squeezed and by −140 meV when stretched, so its dE/d ln V is −7.05 eV and its dE/dP is 136.5 meV per GPa.", "The remaining notes are on the crystal's structure and ground state.", "The crystal lies 8 meV per atom above another structure of this formula, one from Alexandria in space group I-42d."]}, "run_times": {"this_property": ["r²SCAN+rVV10 relaxation in a fixed cell, 5 runs (4 atoms, 294 k-points): from 9 s (1 step) to 15 s (3 steps) on 4 vCPUs (AMD EPYC), summing to 62 s.", "r²SCAN+rVV10 single point with band energies, 3 runs (4 atoms, bands at 42 k-points): from 7 s (72 k-points) to 8 s (245 k-points) on 4 vCPUs (AMD EPYC), summing to 23 s.", "Together these used 5.7 vCPU-minutes."]}}